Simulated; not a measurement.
{"formula": "BaPu2Cl8", "space_group": "Cm", "property": "magnetic ground state among collinear orders", "method": {"name": "r²SCAN+U (U = 1 eV on Pu)", "program": "dft", "known_error": "Our tests don't give its error for the magnetic order of a compound of Np or Pu, and it can choose the wrong order, or give one to a crystal that really has none."}, "notes": ["The moments are spins alone, and a site's is that within a sphere whose radius is about 0.4 of its atom's shortest bond.", "The values with spin–orbit coupling rest on a further run, with no atom moved and the spins started along c. All the others leave it out. A small change in an actinide's spin doesn't show that the coupling matters little.", "The moments on plutonium are the spins alone, without the orbital moment, which opposes the spin and is usually as large or larger. The real moments on plutonium, and their order, may be quite different, or they may vanish. With five 5f electrons plutonium's real moment is about 1 μB at most, and with six it is zero, so a larger spin here doesn't mean a larger real moment.", "With spin–orbit coupling a gap in r²SCAN+U is usually too narrow, so it needn't be nearer the real one than the gap without."], "caution": "Some of these results are doubtful; see the notes after them.", "values": {"magnetic_order": "ferromagnetic", "kind_of_order_is_decided_in_this_method": false, "net_moment_μB_per_formula_unit": 10.0, "magnetisation_T": 0.4, "site_moments_μB": {"Pu": 4.77}, "with_spin_orbit": {"sizes_of_spin_moments_μB": {"Pu": 4.61}, "net_spin_moment_μB_per_formula_unit": 9.7}, "without_it_on_the_same_k_points": {"sizes_of_spin_moments_μB": {"Pu": 4.77}, "net_spin_moment_μB_per_formula_unit": 10.0}, "list_of_orders": [{"order": "parallel spins", "energy_meV_per_magnetic_atom": 0}, {"order": "spins opposed in all of the Pu–Pu pairs at 4.56 Å, none at 4.68 Å and none at 5.43 Å", "energy_meV_per_magnetic_atom": 0.1}, {"order": "spins opposed in none of the Pu–Pu pairs at 4.56 Å, half at 4.68 Å and none at 5.43 Å", "energy_meV_per_magnetic_atom": 0.6}, {"order": "spins opposed in all of the Pu–Pu pairs at 4.56 Å, half at 4.68 Å and none at 5.43 Å", "energy_meV_per_magnetic_atom": 0.7}, {"order": "spins opposed in none of the Pu–Pu pairs at 4.56 Å, none at 4.68 Å and all at 5.43 Å", "energy_meV_per_magnetic_atom": 1.5}]}, "structure": {"cell": {"a": 8.649, "b": 12.674, "c": 5.429, "beta": 102.84}, "sites": [["Ba", "2a", 0, 0, 0], ["Pu", "4b", 0.0028, 0.3202, 0.5519], ["Cl", "2a", 0.3806, 0, 0.2609], ["Cl", "2a", 0.6176, 0, 0.8532], ["Cl", "4b", 0.0043, 0.2492, 0.0581], ["Cl", "4b", 0.1936, 0.1347, 0.6409], ["Cl", "4b", 0.3104, 0.3675, 0.4742]], "relaxed_in": "r²SCAN+U (U = 1 eV on Pu)", "starting_structure": "a calculated one from the Alexandria database"}, "ground_state": {"method": "r²SCAN+U", "program": "dft", "energy_above_hull_meV_per_atom": 16}, "notes_on_the_results": {"notes": ["By their coarse meshes of k-points, the list's energies can be several meV off.", "The crystal's relaxation began in space group C2/m with 11 atoms in the primitive cell, and didn't keep that symmetry.", "The magnetic order is undecided, since the lowest states are too close to rank with confidence. One of them has opposed spins and no net moment, and the values are for another. The pairs that Cl bridges at over 140° are Pu–Cl–Pu at 5.43 Å (143°).", "This is the lowest state found from 13 collinear starts. The list's distances and energies, per Pu, are from rougher runs with fewer k-points, on the structure relaxed from parallel spins. With the full k-points, and relaxed only where that promised a gain, the best other state lies 0.2 meV per Pu higher. The gap depends on the order: in r²SCAN+U and on the same k-points, another state, with opposed spins and no net moment, has a gap that is 0.06 eV wider. The list leaves out further states, from +1.1 up.", "The electrons with a U may settle in several states, and this is the lowest that a search found in this cell. The orbitals with a U have less symmetry than the starting structure, and the atoms were free to follow. An order of f orbitals can distort a crystal far more here than it really does. A run that starts from free atoms' orbitals, with high parallel spins, ends instead in another insulating state. That lies 3 meV per atom above the lowest state that a search of the orbitals finds, with both on a starting guess that a learned potential had relaxed and DFT hadn't."]}}